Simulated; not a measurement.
{"formula": "HoBiI6", "space_group": "C2", "property": "refractive index and optical absorption", "method": {"name": "r²SCAN+rVV10 by independent particles, moved to HSE06's gap, without excitons, local fields, phonons or spin–orbit coupling", "program": "our DFT code", "known_error": "We have no test with 4f electrons held in the core, and in our tests on 54 other crystals with direct gaps over 1.2 eV, it missed the refractive index measured below the gap by 3% on average."}, "notes": ["The onsets share the error of HSE06's gap. In our tests on 56 compounds of Tl, Pb or Bi, HSE06 without spin–orbit coupling missed the measured gap by 0.5 eV on average, and was usually too wide.", "Coordinates of k are in the reciprocal axes of the conventional cell.", "The remaining notes are on the crystal's structure and ground state.", "Ho is calculated as trivalent, with its 4f electrons held in the core, so their moment and levels are left out. Its PAW file is pslibrary's, regenerated with an added f projector that was set by agreement with VASP.", "Without spin–orbit coupling, the gap in r²SCAN+rVV10 of a compound of Pb, Bi or Po can be far wider than the real one, as it is in PbTe and Bi₂Te₃.", "With spin–orbit coupling a gap in r²SCAN+rVV10 is usually too narrow, so it needn't be nearer the real one than the gap without.", "The ground state's values with spin–orbit coupling are our DFT code's without it, plus the changes that VASP finds in r²SCAN, since our DFT code can't add it with our PAW files that hold 4f electrons in the core."], "caution": "Some of these results are doubtful; see the notes after them.", "values": {"refractive_index_at_long_wavelengths": 2.32, "electronic_permittivity": 5.39, "refractive_index_at_589_nm": 2.49, "refractive_index_at_589_nm_by_polarisation": {"perpendicular to the ab plane": 2.44, "along b": 2.51, "along a": 2.51}, "birefringence_at_long_wavelengths": 0.052, "birefringence_at_589_nm": 0.071, "abbe_number": 10, "onset_of_direct_absorption_at_1_per_μm_eV": 3.68, "onset_above_band_gap_eV": 0.21, "onset_of_direct_absorption_at_10_per_μm_eV": 3.75, "direct_absorption_at_589_nm_per_μm": 0, "efficiency_of_an_ideal_solar_cell_0.5_μm_thick_by_direct_absorption_percent": 0.6}, "structure": {"cell": {"a": 7.518, "b": 13.02, "c": 7.403, "beta": 109.6}, "sites": [["Ho", "2a", 0, 0, 0], ["Bi", "2a", 0, 0.6667, 0], ["I", "4c", 0.2432, 0.8373, 0.2554], ["I", "4c", 0.2428, 0.0005, 0.7491], ["I", "4c", 0.2468, 0.162, 0.2521]], "relaxed_in": "r²SCAN+rVV10", "starting_structure": "a calculated one from the Open Quantum Materials Database"}, "ground_state": {"method": "r²SCAN+rVV10", "program": "our DFT code", "energy_above_hull_meV_per_atom": 3, "magnetic_order_without_4f_moments": "none"}, "notes_on_the_results": {"notes": ["Every transition is moved up by 0.50 eV, which makes the least direct gap 3.68 eV, as in HSE06. The band gap in HSE06 is 3.47 eV, and without phonons nothing is absorbed between the two.", "The transition across r²SCAN+rVV10's least direct gap, at the zone-boundary point k = (0, 1, 0), is weak: its Kane energy 2|p|²/m is 0.08 eV, as a mean over polarisations. The first transition at that point whose mean Kane energy is 1 eV or more lies 0.24 eV higher. But absorption is strong just above that gap, so the transition across the least direct gap doesn't describe the edge.", "The polarisations' onsets lie close together: their spread, from where one reaches 1 per μm to where all do, is 0.06 eV.", "Up to 11 eV, the mean ε₂, smoothed by 0.1 eV, has peaks of 13 at 4.1 eV and 4.9 at 7.7 eV.", "Local fields would lower the index and the absorption most for light polarised perpendicular to its layers. In our tests on four layered semiconductors, that index less the one within the layers was 0.2 to 0.6 too high, so a large birefringence may be half the real one, and a small one many times too small or of the wrong sign. If p, d or f levels of Bi and I form a band edge, spin–orbit coupling mixes them, which can brighten a weak or forbidden transition, though not one that parity forbids. The 4f electrons of Ho are held in the core, so every transition from or to them is missing, and the real crystal can absorb light below these onsets.", "Spin–orbit coupling, which is left out, narrows the least direct gap by an estimated 1.01 eV, and may move the onsets by as much. The Abbe number would be lower, with the edge so near to blue light. A solar cell's efficiency could be far from this one.", "The remaining notes are on the crystal's structure and ground state.", "The ground state's band edges weren't searched for again with spin–orbit coupling, so its gap with that may be too wide."]}, "run_times": {"this_property": ["Our DFT code, HSE06 single point with band energies (8 atoms, 3×3×3 k-mesh, bands at 9 k-points): 2.7 min on 16 vCPUs (Intel Xeon).", "Our DFT code, r²SCAN+rVV10 single point with independent-particle optics (8 atoms, 60 k-points, 126 bands, k·p interpolation between the k-points): 55 s on 4 vCPUs (AMD EPYC).", "Our DFT code, r²SCAN+rVV10 single point with independent-particle optics (8 atoms, 60 k-points, 1 k-point for the optics, 27 empty bands): 36 s on 4 vCPUs (AMD EPYC).", "Together these used 49 vCPU-minutes."]}}